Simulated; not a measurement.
{"formula": "Ba2CaWO6", "space_group": "I4/m", "property": "point defect", "of": {"defect": "N on O's site", "site": ["O", "4e", 0, 0, 0.2716]}, "method": {"name": "r²SCAN supercell at one k-point, searched from several starting structures in PBEsol, relaxed in VASP, given its energies by single points in our DFT code, corrected for its size, and set against HSE06's band edges", "program": "VASP 6.6.1 for the supercells' structures, with our DFT code for their energies, our DFT code for the band edges and the permittivity, and pydefect 0.10.1 for the correction", "known_error": "Twenty-four acceptors' levels were 0.26 eV from measured ones on average, and mostly too deep; formation energies were 0.5 eV off for Schottky and Frenkel pairs, nearly all in halides, and a like calculation of neutral oxygen vacancies was 0.8 eV off. All those tests but the oxygen vacancies' had VASP's energies for the supercells, and not our DFT code's. The cells weren't relaxed again in our DFT code, which would usually change the energies only slightly. A capture's relaxation and emission peak are more sensitive to that."}, "notes": ["The remaining notes are on the crystal's structure and ground state.", "In a wide-gap oxide of Ti, V, Nb, Ta, Mo or W, the gap in r²SCAN is typically 0 to 15% below the measured edge of absorption, by our tests."], "caution": "Some of these results are doubtful; see the notes after them.", "structure": {"cell": {"a": 5.928, "c": 8.44}, "sites": [["Ba", "4d", 0, 0.5, 0.25], ["Ca", "2a", 0, 0, 0], ["W", "2b", 0, 0, 0.5], ["O", "4e", 0, 0, 0.2716], ["O", "8h", 0.2442, 0.2998, 0]], "relaxed_in": "r²SCAN", "starting_structure": "a measured one from the Crystallography Open Database"}, "values": {"host_band_gap_eV": 4.33, "stable_charges": null, "transition_levels": [{"charges": "+3/+2", "above_valence_band_eV": null, "below_conduction_band_eV": null}, {"charges": "+2/+1", "above_valence_band_eV": null, "below_conduction_band_eV": null}, {"charges": "+1/-1", "above_valence_band_eV": 1.9, "below_conduction_band_eV": 2.42}], "formation_energy_with_fermi_level_at_valence_band_top_eV": {"+3": null, "+2": null, "+1": null, "0": 2.11, "-1": 3.9}, "formation_energy_with_fermi_level_in_mid_gap_eV": 1.74, "growth_for_these_energies": {"favours_the_defect": "most", "chemical_potentials_from_elements_at_0_K_eV": {"N": -1.03, "O": -4.19}, "in_equilibrium_with": ["N₂ gas at 1000 K and 1 bar", "solid CaO from the Materials Project", "solid Ba₃WN₄ from the Materials Project", "solid CaWN₂ from our own calculations"]}, "unpaired_electrons": {"+3": null, "+2": null, "+1": null, "-1": 0}, "capture_of_a_carrier": {"charge_before": 0, "captures": "electron", "zero_phonon_line_eV": 2.53, "relaxation_energy_eV": 1.5, "mean_phonon_energy_meV": 48, "huang_rhys_factor": 31.2, "classical_barrier_to_nonradiative_capture_eV": 0.18, "emission_peak_if_radiative_eV": 1.03, "emission_width_at_300_K_eV": 0.74}}, "ground_state": {"method": "r²SCAN", "program": "our DFT code", "energy_above_hull_meV_per_atom": 0, "magnetic_order": "none"}, "notes_on_the_results": {"notes": ["Charges from +3 to −1 were calculated, in a supercell of 60 atoms whose images lie 10.3 Å apart. There, at one mean-value k-point, away from Γ, VASP relaxed 17 defect structures with PBEsol, and then, with r²SCAN, the best at each charge that the defect held. A relaxation stops, often at its first step in the second functional, once it is predicted to gain under 4 meV more in the first or 8 meV in the second, and that gain is counted. One that runs out of steps may have up to 50 meV left. The size correction (after Kumagai and Oba) uses a static permittivity of 24 to 27 by axis. Of two sites it is on the one that is lowest at a charge of −1, by 0.03 eV in PBEsol. Its other charges were started only there, and on another site its levels may differ.", "Aligned by the mean electrostatic potential, HSE06's valence-band top lies 0.72 eV below r²SCAN's, and its conduction-band bottom 0.35 eV above r²SCAN's, whose gap is 3.25 eV with the supercell's settings. These values leave out spin–orbit coupling, which narrows the ground state's gap by 0.02 eV. Unless it is said below, a deep level stays put while those edges move, so its depth changes by that edge's shift.", "The formation energies and levels are from single points in our DFT code with r²SCAN, at the same k-point, on the structures that VASP relaxed: the perfect cell's and the defect's at charges of +3, +2, +1, 0 and −1. The elements' energies are our DFT code's too, as the chemical potentials are. The structures, the spins, the orbitals that decide which states count and the relaxation that follows a capture are VASP's. So are r²SCAN's own gap and band edges above, and the energy by which the perfect crystal traps a carrier, which therefore compares only roughly with the energies here.", "The level (+1/−1) takes more than one electron at once (negative U), and there the charge 0 lies 0.10 eV higher.", "At a charge of −1, it has 1 W at 1.81 Å and 1 Ca at 2.33 Å, where O had 1 W at 1.93 Å and 1 Ca at 2.29 Å. At a charge of +1, it has 1 O at 1.52 Å and 1 W at 1.93 Å, where O had 1 W at 1.93 Å and 1 Ca at 2.29 Å (of which 1 Ca is now 2.55 Å away), and lies 0.7 Å off the site. At a charge of +2, with one unpaired electron and 60% of the atoms' spin on one N, it has 1 O at 1.37 Å and 1 W at 2.04 Å, where O had 1 W at 1.93 Å and 1 Ca at 2.29 Å (of which 1 Ca is now 2.67 Å away), and lies 0.9 Å off the site. At a charge of +3, it has 2 O at 1.45 to 1.50 Å and 1 W at 1.98 Å, where O had 1 W at 1.93 Å and 1 Ca at 2.29 Å (of which 1 Ca is now 2.83 Å away), and lies 0.9 Å off the site, and 2 O atoms have moved 0.7 Å towards the defect's site.", "At a charge of 0 the defect can capture an electron from the conduction-band bottom, which frees 2.53 eV. The atoms then move, by 3.9 amu^½ Å in mass-weighted distance, and give 1.50 eV to phonons, so the emission peaks at 1.03 eV. Of that relaxation, 0.39 eV is the correction for the cell's size, mostly for the ions' polarisation beyond it. The motion and its forces are only those within the cell. By the forces that set off that motion, the phonons' mean energy is 48 meV, and so the Huang–Rhys factor is 31. That makes the band 0.63 eV wide at half its height in the cold, and 0.74 eV at 300 K. The two states' parabolas cross 0.18 eV up, which is the classical barrier to capture without light. Any error in HSE06's gap passes into these energies. This capture is at the level (0/−1), 1.80 eV above the valence-band top and 2.53 eV below the conduction-band bottom. That isn't among the levels above, since the state at a charge of 0 misses being stable by 0.10 eV where it comes nearest. In that state, with one unpaired electron and 61% of the atoms' spin on one N, it has 1 W at 1.96 Å and 1 Ca at 2.36 Å, where O had 1 W at 1.93 Å and 1 Ca at 2.29 Å. Stiff modes rule the phonons' mean energy, so the Huang–Rhys factor is a lower bound. The electron is taken from its band's edge, though by this method it first traps itself in this crystal, by 0.20 eV, which would lower the zero-phonon line by as much. In our tests in GaN, this method's emission peaks were 0.15 to 0.9 eV too low.", "N₂ and O₂ are taken as no richer than at 1000 K and 1 bar, and all else is at 0 K. With the Fermi level near enough to the valence-band top, or less than 0.42 eV below the conduction-band bottom, its energy is below zero, so it would form until it had pushed the Fermi level back.", "By this method, the last hole at a charge of +3 is bound hardly more deeply, if at all, than one that traps itself in the perfect crystal, which gains 0.68 eV with its self-interaction avoided. So it may belong or pass to the host, and that charge may not be stable. Only the nearest neighbours are listed, so longer bonds may be left out. In such a compound of W, HSE06's gap may be too wide as well as too narrow, and the levels' depths err with it. The edges' error also passes into the formation energies of charged states, and of those with a shallow or localised carrier.", "With two or more holes, this defect may have a lower structure than the search found, since the atoms around it can then bond or move in more ways than were tried. So the values that this is likeliest to change aren't given, and the others are for the structures that were found."]}, "run_times": {"this_property": ["Our DFT code, HSE06 single point with band energies (10 atoms, 4×4×4 k-mesh, bands at 1 k-point): 28 s on 16 vCPUs (AMD EPYC).", "Our DFT code, r²SCAN single point with band energies (10 atoms, 5×5×5 k-mesh, bands at 4 k-points): 5 s on 4 vCPUs (AMD EPYC).", "Our DFT code, r²SCAN DFPT Γ-point phonons, permittivity and Born charges with their ground state (10 atoms, 4×4×4 k-mesh, further k-points of its own for the field's response): 15 s on 16 vCPUs (AMD EPYC).", "pydefect, finite-size charge corrections, 20 runs: 1 to 3 s each on 4 vCPUs (AMD EPYC), summing to 42 s.", "Our DFT code, r²SCAN single point, 6 runs (60 atoms, 1 k-point): from 13 s (charged cell) to 25 s (spin-polarised, charged cell) on 4 vCPUs (Intel Xeon), summing to 1.8 min.", "Its runs, timed or not, include those on the perfect crystal, and any on an element, but not those behind its hull of competing phases."]}}